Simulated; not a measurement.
{"formula": "WMoSeS3", "space_group": "P3m1", "property": "point defect", "of": {"defect": "Se vacancy", "site": ["Se", "1a", 0, 0, 0.8125]}, "method": {"name": "HSE06 supercell at one k-point, with the atoms held where r²SCAN+rVV10 left them after a search in PBEsol, and corrected for its size", "program": "VASP 6.6.1, with our DFT code for the band gap and the permittivities, and pydefect 0.10.1 for the correction", "known_error": "Seven anion vacancies' levels were 0.5 eV from measured ones on average."}, "notes": ["Charges from +2 to −2 were calculated, in a supercell of 108 atoms whose images lie 9.6 Å apart. There, at one mean-value k-point, away from Γ, VASP relaxed ten defect structures with PBEsol, and then, with r²SCAN+rVV10, the best at each charge that the defect held. A relaxation stops, often at its first step in the second functional, once it is predicted to gain under 4 meV more in the first or 8 meV in the second, and that gain is counted. One that runs out of steps may have up to 50 meV left. The size correction (after Kumagai and Oba) uses a static permittivity taken as 5.9 to 14.6 by axis. In our DFT code's perturbation theory with r²SCAN a polar vibration is too near zero in frequency to fix the permittivity, and that vibration is taken as real and very soft. Of two sites it is on the one that is lowest at a charge of +2, by 0.00 eV in PBEsol. Its other charges were started only there, and on another site its levels may differ."], "caution": "The crystal's structure or ground state is in some doubt; see the notes after the results.", "values": {"host_band_gap_eV": 1.12, "stable_charges": [0], "transition_levels": []}, "structure": {"cell": {"a": 3.201, "c": 25.276}, "sites": [["W", "1a", 0, 0, 0], ["W", "1b", "1/3", "2/3", 0.2461], ["Mo", "1a", 0, 0, 0.4917], ["Mo", "1b", "1/3", "2/3", 0.7455], ["Se", "1a", 0, 0, 0.6784], ["Se", "1a", 0, 0, 0.8125], ["S", "1a", 0, 0, 0.1847], ["S", "1a", 0, 0, 0.3075], ["S", "1b", "1/3", "2/3", 0.0614], ["S", "1b", "1/3", "2/3", 0.4305], ["S", "1b", "1/3", "2/3", 0.5529], ["S", "1b", "1/3", "2/3", 0.9386]], "relaxed_in": "r²SCAN+rVV10", "starting_structure": "a calculated one from the Alexandria database"}, "ground_state": {"method": "r²SCAN+rVV10", "program": "our DFT code", "energy_above_hull_meV_per_atom": 10, "magnetic_order": "none"}, "notes_on_the_results": {"notes": ["VASP then ran HSE06 on two of the defect's structures and on the perfect cell, with the atoms held. Those are the states that were stable in r²SCAN or might become so, and the hybrid hasn't tested any other charge. The valence-band top is the perfect cell's highest level, moved by r²SCAN's step from its k-point to the true top, and the gap of 1.1 eV is HSE06's by our DFT code. These values leave out spin–orbit coupling, which narrows the ground state's gap by 0.02 eV.", "The defect is neutral at every Fermi level, with no level found in the gap. No positive state was found to be stable in the gap. No negative state was found to be stable in the gap (though the crossing (0/−1) lies only 0.20 eV inside the conduction band).", "Counting from the valence-band top, the study from r²SCAN+rVV10's energies, in the same gap, has no level in the gap.", "At a charge of 0, its 3 nearest Mo (at first 2.51 Å away) move about 0.05 Å inwards.", "The remaining notes are on the crystal's structure and ground state.", "At its size, the gap in r²SCAN+rVV10 is typically 20 to 40% too narrow, by our tests, and can be under half the real one."]}, "run_times": {"this_property": ["Our DFT code, r²SCAN single point, 2 runs (12 atoms): 10 s (49 k-points) and 19 s (225 k-points) on 4 vCPUs (AMD EPYC).", "Our DFT code, r²SCAN single point with band energies (12 atoms, 144 k-points, bands at 122 k-points): 15 s on 16 vCPUs (AMD EPYC).", "Our DFT code, r²SCAN single point with band energies, 2 runs (12 atoms, 144 k-points): 19 s (bands at 21 k-points) and 24 s (bands at 38 k-points) on 4 vCPUs (AMD EPYC).", "Our DFT code, HSE06 single point with band energies (12 atoms, 144 k-points, bands at 2 k-points): 66 min on 16 vCPUs (Intel Xeon).", "Our DFT code, HSE06 single point (12 atoms, 144 k-points): 51 min on 16 vCPUs (Intel Xeon).", "Our DFT code, r²SCAN single point with band energies (12 atoms, 144 k-points, bands at 4 k-points): 21 s on 4 vCPUs (Intel Xeon).", "Our DFT code, r²SCAN DFPT Γ-point phonons, permittivity and Born charges with their ground state (12 atoms, 144 k-points, further k-points of its own for the field's response): 80 s on 16 vCPUs (Intel Xeon).", "pydefect, finite-size charge corrections, 11 runs: 2 to 4 s each on 4 vCPUs, summing to 28 s.", "Its runs, timed or not, include those on the perfect crystal, and the semilocal search for the defect's structures."]}}